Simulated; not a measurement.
{"material": "PdSi on BeTe(001)", "family": "semiconductors under one contact", "design": {"semiconductor": "BeTe", "face": "(001)", "contact": "PdSi"}, "name": "PdSi on BeTe(001)", "semiconductor": "BeTe", "semiconductor_face": "(001)", "contact": "PdSi", "contact_structure": "MnP type", "contact_space_group": "Pnma", "spin": "none, so any magnetic order is left out", "terminating_element": null, "segregated_element": null, "method": "Periodic cells of alternating semiconductor and contact, each with two interfaces and its own orientation of the contact, which takes the strain. The learned potential PET-MAD chose each cell's endings and arrangement. Our DFT code then relaxed all but the semiconductor's middle in r²SCAN (PAW, 480 eV). A barrier joins r²SCAN's Fermi level to the bulk's HSE06 band edges through the electrostatic potential in that middle, with spin–orbit coupling in the valence edge. It and the interface energy are means of the cell's two interfaces. The interface energy is against the bulk semiconductor and the strained contact, whose strain energy is the learned potential's, at the chemical potentials given, which are in the middle of any range that is left free, and against the pure element for any added atoms. That with no reservoir has each cell at the potentials that favour it least, of those that the two crystals allow. A relaxation has settled once its forces are under 0.12 eV/Å and the next step promises under 0.03 eV, or once they are under 0.35 eV/Å and two steps have gained under 0.03 eV.", "check_against_measurements": {"summary": "The calculated electron barriers were compared with 84 published values, for cleanly laid metals and a few silicides on 16 semiconductors, and their difference between two semiconductors under one contact was 0.42 eV off (root mean square), or 0.38 eV without two partly finished cases. Diamond, SiC, GaN and ZnO were then set aside, as their barriers had been 0.6 to 1.2 eV off in separate checks of changing the contact, and on the other eleven it was 0.30 eV off, against 0.58 eV for predicting none, with barriers that were 0.16 eV too low on average, and nearly 0.4 eV on ZnS, ZnTe and CdTe. The difference between two contacts on one III–V crystal was worse than predicting none, and so was that between two nitrides or other such compounds on Si or Ge. On Ge, counting a later comparison, six of the seven contacts that were calculated under 0.35 eV measure 0.49 to 0.60. The ordered alloys, InAs, GaSb, AlSb, AlP, BP, BAs, BeTe, CdSe, the polar faces of CdS, compound contacts on any of these but Si and Ge, hole barriers, interface energies and the effect of changing the face are unchecked.", "properties": {"electron barrier": {"bar": "missed, with an error in a change of 0.42 eV, against a bar of 0.40 and 1.50 for predicting no change, once two partly finished cases are counted", "least_change_taken_as_resolved": "0.45 eV"}}, "failed": {"a barrier's change between two contacts on one III–V crystal": "an error in a change of 0.22 eV, against a bar of 0.40 and 0.17 for predicting no change", "a barrier's change between two nitrides or other such compounds on Si or Ge": "an error in a change of 0.36 eV, against a bar of 0.40 and 0.26 for predicting no change"}}, "notes": ["every interface is clean and at 0 K; the search lets the outer 3 to 4 Å of each crystal mix, which for a reactive metal can take up most or all of the contact, as that may be only 11 Å thick", "the search is short and can miss the lowest arrangement, and the barriers have no image lowering or band bending", "the k-mesh is shifted to leave out the zone's centre, so states at a band's very edge aren't sampled; a negative barrier means that the Fermi level lies in the band, and its size is rough", "VASP supplied the band edges' small steps from the k-mesh to the true extrema, and the spin–orbit shift"], "caution": "Some of these results are doubtful; see the notes after them.", "electron_barrier_eV": 2.0, "hole_barrier_eV": 0.41, "hse06_band_gap_eV": 2.41, "interface_energy_J_per_m2": 0.83, "interface_energy_with_no_reservoir_J_per_m2": 1.48, "values_are": "means over the cells", "cells_without_a_result": 0, "barrier_standard_error_eV": 0.16, "barrier_standard_error_is": "from these cells' scatter", "chemical_potentials_against_the_elements_eV": {"Be": -0.47, "Te": -0.47, "Pd": -0.51, "Si": -0.51}, "cells": [{"contact_face": "(001)", "contact_strains_percent": [1.4, -1.6], "area_angstrom2": 96.1, "formula": "Be48Pd60Si50Te54", "electron_barrier_eV": 1.69, "hole_barrier_eV": 0.72, "interface_energy_J_per_m2": 0.74, "k_mesh": [6, 2, 1], "largest_force_eV_per_angstrom": 0.061, "relaxation_settled": true, "thickest_mixed_layer_angstrom": 0.0, "contact_atoms": 110, "contact_atoms_over_3.6_angstrom_from_the_semiconductors": 85, "structure_from_the_learned_potential": {"lattice_angstrom": [[4.002, 4.002, 0.0], [-12.007, 12.007, 0.0], [4.402, -1.156, 42.304]], "species": ["Pd", "Pd", "Pd", "Pd", "Pd", "Si", "Si", "Si", "Si", "Si", "Si", "Si", "Si", "Si", "Si", "Pd", "Pd", "Pd", "Pd", "Pd", "Pd", "Pd", "Pd", "Pd", "Pd", "Te", "Te", "Te", "Te", "Te", "Te", "Be", "Be", "Be", "Be", "Be", "Be", "Te", "Te", "Te", "Te", "Te", "Te", "Be", "Be", "Be", "Be", "Be", "Be", "Te", "Te", "Te", "Te", "Te", "Te", "Be", "Be", "Be", "Be", "Be", "Be", "Te", "Te", "Te", "Te", "Te", "Te", "Be", "Be", "Be", "Be", "Be", "Be", "Te", "Te", "Te", "Te", "Te", "Te", "Be", "Be", "Be", "Be", "Be", "Be", "Te", "Te", "Te", "Te", "Te", "Te", "Be", "Be", "Be", "Be", "Be", "Be", "Te", "Te", "Te", "Te", "Te", "Te", "Be", "Be", "Be", "Be", "Be", "Be", "Te", "Te", "Te", "Te", "Te", "Te", "Be", "Be", "Be", "Be", "Be", "Be", "Te", "Te", "Te", "Te", "Te", "Te", "Pd", "Pd", "Pd", "Pd", "Pd", "Pd", "Pd", "Pd", "Pd", "Pd", "Si", "Si", "Si", "Si", "Si", "Si", "Si", "Si", "Si", "Si", "Pd", "Pd", "Pd", "Pd", "Pd", "Pd", "Pd", "Pd", "Pd", "Pd", "Si", "Si", "Si", "Si", "Si", "Si", "Si", "Si", "Si", "Si", "Pd", "Pd", "Pd", "Pd", "Pd", "Pd", "Pd", "Pd", "Pd", "Pd", "Si", "Si", "Si", "Si", "Si", "Si", "Si", "Si", "Si", "Si", "Pd", "Pd", "Pd", "Pd", "Pd", "Pd", "Pd", "Pd", "Pd", "Pd", "Si", "Si", "Si", "Si", "Si", "Si", "Si", "Si", "Si", "Si", "Pd", "Pd", "Pd", "Pd", "Pd"], "cartesian_positions_angstrom": [[-8.657, 13.047, -16.269], [-3.87, 8.184, -16.152], [0.969, 3.472, -16.231], [-6.243, 10.692, -16.186], [-1.459, 5.839, -16.154], [-6.206, 13.153, -15.446], [1.048, 5.913, -15.402], [-1.414, 8.258, -15.283], [3.459, 3.513, -15.412], [-3.767, 10.713, -15.3], [-0.226, 2.141, -14.622], [-7.49, 9.481, -14.56], [-9.97, 11.809, -14.584], [-2.623, 4.55, -14.469], [-5.228, 6.915, -14.362], [2.126, 2.167, -13.96], [-2.832, 6.927, -13.84], [-5.091, 9.342, -13.882], [-7.575, 11.897, -13.905], [-0.183, 4.568, -13.855], [-9.46, 9.875, -13.323], [-2.083, 2.56, -13.281], [-4.58, 4.818, -13.138], [0.108, 0.246, -13.219], [-7.278, 7.643, -13.129], [-7.965, 13.888, -11.652], [-0.184, 6.344, -11.531], [-3.965, 9.751, -11.294], [-0.023, 2.167, -11.316], [-7.885, 9.585, -11.183], [-3.941, 6.403, -11.096], [-6.016, 13.893, -10.011], [-9.935, 14.009, -10.024], [1.883, 6.079, -10.04], [-5.991, 6.021, -9.831], [-5.902, 9.976, -9.834], [-1.964, 6.066, -9.813], [-10.003, 11.971, -8.626], [2.003, 4.023, -8.612], [-6.055, 11.982, -8.476], [-1.984, 4.016, -8.509], [-6.017, 8.001, -8.385], [-1.941, 8.04, -8.392], [0.001, 0.013, -7.165], [0.039, 3.979, -7.12], [-8.064, 11.992, -7.095], [-4.049, 12.022, -7.042], [-3.985, 8.005, -7.02], [-3.941, 4.014, -7.028], [-8.024, 10.014, -5.648], [-8.016, 14.02, -5.7], [-3.987, 6.004, -5.628], [-4.009, 10.016, -5.641], [0.01, 1.989, -5.688], [0.018, 5.982, -5.669], [-2.001, 10.006, -4.245], [-6.004, 10.006, -4.245], [2.001, 6.004, -4.245], [-2.001, 6.004, -4.245], [-6.004, 14.008, -4.245], [2.001, 2.001, -4.245], [-6.004, 8.005, -2.83], [-6.004, 12.007, -2.83], [-2.001, 4.002, -2.83], [-2.001, 8.005, -2.83], [-10.006, 12.007, -2.83], [2.001, 4.002, -2.83], [0.0, 8.005, -1.415], [-4.002, 8.005, -1.415], [4.002, 4.002, -1.415], [0.0, 4.002, -1.415], [-4.002, 12.007, -1.415], [-8.005, 12.007, -1.415], [-4.002, 6.004, 0.0], [-4.002, 10.006, 0.0], [0.0, 2.001, 0.0], [0.0, 6.004, 0.0], [-8.005, 10.006, 0.0], [-8.005, 14.008, 0.0], [2.001, 6.004, 1.415], [-2.001, 6.004, 1.415], [-6.004, 14.008, 1.415], [2.001, 2.001, 1.415], [-2.001, 10.006, 1.415], [-6.004, 10.006, 1.415], [-2.001, 4.002, 2.83], [-2.001, 8.005, 2.83], [-10.006, 12.007, 2.83], [2.001, 4.002, 2.83], [-6.004, 8.005, 2.83], [-6.004, 12.007, 2.83], [4.002, 4.002, 4.245], [0.0, 4.002, 4.245], [-4.002, 12.007, 4.245], [-8.005, 12.007, 4.245], [0.0, 8.005, 4.245], [-4.002, 8.005, 4.245], [-0.004, 1.986, 5.626], [-0.013, 6.01, 5.64], [-7.997, 9.997, 5.686], [-7.988, 13.992, 5.668], [-4.018, 6.023, 5.646], [-4.018, 10.018, 5.698], [-10.022, 13.951, 7.029], [1.998, 5.988, 7.02], [-2.023, 6.053, 7.04], [-5.985, 13.975, 7.12], [-5.996, 6.064, 7.097], [-6.022, 10.009, 7.165], [-2.004, 4.019, 8.381], [1.959, 3.946, 8.392], [-10.026, 11.995, 8.508], [-1.988, 8.056, 8.476], [-6.034, 12.01, 8.609], [-5.98, 8.006, 8.623], [3.932, 3.972, 9.815], [0.021, 7.906, 9.825], [-0.027, 3.993, 9.83], [-8.09, 12.133, 10.043], [-4.017, 11.946, 10.022], [-3.904, 8.024, 10.013], [-0.406, 1.947, 11.095], [-3.607, 5.888, 11.176], [-8.182, 10.038, 11.313], [0.234, 5.972, 11.292], [-8.348, 14.198, 11.53], [-3.901, 9.975, 11.647], [-1.668, 5.294, 13.131], [-6.27, 9.918, 13.224], [1.16, 2.605, 13.146], [-8.598, 12.105, 13.291], [-3.898, 7.469, 13.315], [-6.599, 14.212, 13.866], [-1.917, 9.59, 13.902], [0.633, 7.112, 13.877], [3.049, 4.853, 13.847], [-4.189, 11.897, 13.962], [-0.947, 3.249, 14.364], [-10.586, 12.655, 14.479], [-5.828, 7.985, 14.586], [-8.169, 10.247, 14.624], [-3.508, 5.504, 14.561], [-0.738, 5.793, 15.3], [-5.533, 10.563, 15.418], [1.716, 3.442, 15.292], [-7.938, 12.981, 15.413], [-3.171, 8.221, 15.438], [-0.715, 8.259, 16.187], [-7.871, 15.49, 16.16], [-5.491, 13.051, 16.236], [1.787, 5.898, 16.154], [-3.06, 10.668, 16.269], [-7.459, 11.045, 16.924], [-9.885, 13.504, 16.847], [-0.226, 3.888, 16.789], [-2.663, 6.24, 16.874], [-5.077, 8.672, 16.946], [-7.57, 8.574, 17.692], [-9.972, 11.005, 17.634], [-0.348, 1.399, 17.611], [-2.744, 3.772, 17.607], [-5.139, 6.165, 17.673], [-6.173, 12.381, 18.535], [-8.583, 14.805, 18.469], [1.053, 5.192, 18.433], [-1.348, 7.548, 18.492], [-3.749, 9.96, 18.553], [-6.251, 9.88, 19.285], [-8.675, 12.312, 19.238], [0.932, 2.717, 19.222], [-1.418, 5.058, 19.225], [-3.826, 7.457, 19.271], [-4.253, 11.882, 20.005], [-6.685, 14.323, 19.965], [2.937, 4.706, 19.957], [0.567, 7.073, 19.966], [-1.819, 9.447, 19.996], [-8.177, 10.401, 20.708], [-10.583, 12.818, 20.715], [-0.956, 3.176, 20.74], [-3.32, 5.548, 20.742], [-5.742, 7.96, 20.732], [-5.554, 10.573, 21.596], [-7.988, 13.008, 21.564], [1.619, 3.392, 21.57], [-0.747, 5.761, 21.57], [-3.129, 8.137, 21.602], [-5.485, 13.1, 22.299], [-7.896, 15.509, 22.322], [1.73, 5.867, 22.347], [-0.636, 8.241, 22.351], [-3.038, 10.648, 22.326], [-7.482, 11.094, 23.018], [-9.888, 13.495, 23.054], [-0.284, 3.872, 23.082], [-2.627, 6.226, 23.088], [-5.046, 8.651, 23.051], [-7.558, 8.587, 23.752], [-9.973, 11.005, 23.777], [-0.368, 1.387, 23.84], [-2.758, 3.752, 23.877], [-5.126, 6.163, 23.813], [-6.164, 12.402, 24.615], [-8.585, 14.796, 24.664], [1.028, 5.159, 24.696], [-1.346, 7.558, 24.707], [-3.753, 9.962, 24.646], [-6.268, 9.909, 25.357], [-8.633, 12.288, 25.384], [0.929, 2.692, 25.458], [-1.46, 5.036, 25.517], [-3.82, 7.475, 25.432]]}, "structure_relaxed_in_r2scan": {"lattice_angstrom": [[4.002, 4.002, 0.0], [-12.007, 12.007, 0.0], [4.415, -1.138, 42.253]], "species": ["Pd", "Pd", "Pd", "Pd", "Pd", "Si", "Si", "Si", "Si", "Si", "Si", "Si", "Si", "Si", "Si", "Pd", "Pd", "Pd", "Pd", "Pd", "Pd", "Pd", "Pd", "Pd", "Pd", "Te", "Te", "Te", "Te", "Te", "Te", "Be", "Be", "Be", "Be", "Be", "Be", "Te", "Te", "Te", "Te", "Te", "Te", "Be", "Be", "Be", "Be", "Be", "Be", "Te", "Te", "Te", "Te", "Te", "Te", "Be", "Be", "Be", "Be", "Be", "Be", "Te", "Te", "Te", "Te", "Te", "Te", "Be", "Be", "Be", "Be", "Be", "Be", "Te", "Te", "Te", "Te", "Te", "Te", "Be", "Be", "Be", "Be", "Be", "Be", "Te", "Te", "Te", "Te", "Te", "Te", "Be", "Be", "Be", "Be", "Be", "Be", "Te", "Te", "Te", "Te", "Te", "Te", "Be", "Be", "Be", "Be", "Be", "Be", "Te", "Te", "Te", "Te", "Te", "Te", "Be", "Be", "Be", "Be", "Be", "Be", "Te", "Te", "Te", "Te", "Te", "Te", "Pd", "Pd", "Pd", "Pd", "Pd", "Pd", "Pd", "Pd", "Pd", "Pd", "Si", "Si", "Si", "Si", "Si", "Si", "Si", "Si", "Si", "Si", "Pd", "Pd", "Pd", "Pd", "Pd", "Pd", "Pd", "Pd", "Pd", "Pd", "Si", "Si", "Si", "Si", "Si", "Si", "Si", "Si", "Si", "Si", "Pd", "Pd", "Pd", "Pd", "Pd", "Pd", "Pd", "Pd", "Pd", "Pd", "Si", "Si", "Si", "Si", "Si", "Si", "Si", "Si", "Si", "Si", "Pd", "Pd", "Pd", "Pd", "Pd", "Pd", "Pd", "Pd", "Pd", "Pd", "Si", "Si", "Si", "Si", "Si", "Si", "Si", "Si", "Si", "Si", "Pd", "Pd", "Pd", "Pd", "Pd"], "cartesian_positions_angstrom": [[-8.668, 13.046, -16.243], [-3.867, 8.192, -16.15], [0.991, 3.476, -16.22], [-6.213, 10.668, -16.157], [-1.446, 5.828, -16.13], [-6.246, 13.088, -15.439], [1.021, 5.868, -15.402], [-1.43, 8.237, -15.294], [3.439, 3.495, -15.422], [-3.798, 10.685, -15.355], [-0.23, 2.151, -14.624], [-7.487, 9.457, -14.545], [-9.966, 11.804, -14.58], [-2.62, 4.54, -14.463], [-5.206, 6.925, -14.413], [2.099, 2.18, -13.921], [-2.82, 6.92, -13.812], [-5.091, 9.342, -13.844], [-7.569, 11.822, -13.836], [-0.176, 4.509, -13.802], [-9.505, 9.831, -13.344], [-2.121, 2.521, -13.295], [-4.614, 4.837, -13.152], [0.1, 0.232, -13.226], [-7.265, 7.548, -13.172], [-7.963, 13.929, -11.616], [-0.144, 6.333, -11.484], [-4.005, 9.742, -11.257], [-0.013, 2.217, -11.33], [-7.917, 9.721, -11.201], [-3.914, 6.39, -11.098], [-6.003, 13.939, -9.98], [-9.928, 14.007, -10.012], [1.915, 6.09, -10.01], [-5.985, 6.025, -9.849], [-5.938, 9.978, -9.819], [-1.945, 6.065, -9.807], [-10.007, 11.993, -8.597], [2.005, 4.03, -8.602], [-6.049, 11.995, -8.478], [-1.974, 4.025, -8.492], [-6.025, 7.997, -8.397], [-1.941, 8.051, -8.403], [-0.002, 0.018, -7.154], [0.041, 3.987, -7.109], [-8.05, 12.001, -7.094], [-4.047, 12.022, -7.044], [-3.987, 8.009, -7.03], [-3.944, 4.021, -7.031], [-8.023, 10.019, -5.651], [-8.016, 14.023, -5.696], [-3.986, 6.012, -5.631], [-4.011, 10.016, -5.641], [0.01, 1.994, -5.685], [0.017, 5.992, -5.667], [-2.001, 10.006, -4.245], [-6.004, 10.006, -4.245], [2.001, 6.004, -4.245], [-2.001, 6.004, -4.245], [-6.004, 14.008, -4.245], [2.001, 2.001, -4.245], [-6.004, 8.005, -2.83], [-6.004, 12.007, -2.83], [-2.001, 4.002, -2.83], [-2.001, 8.005, -2.83], [-10.006, 12.007, -2.83], [2.001, 4.002, -2.83], [0.0, 8.005, -1.415], [-4.002, 8.005, -1.415], [4.002, 4.002, -1.415], [0.0, 4.002, -1.415], [-4.002, 12.007, -1.415], [-8.005, 12.007, -1.415], [-4.002, 6.004, 0.0], [-4.002, 10.006, 0.0], [0.0, 2.001, 0.0], [0.0, 6.004, 0.0], [-8.005, 10.006, 0.0], [-8.005, 14.008, 0.0], [2.001, 6.004, 1.415], [-2.001, 6.004, 1.415], [-6.004, 14.008, 1.415], [2.001, 2.001, 1.415], [-2.001, 10.006, 1.415], [-6.004, 10.006, 1.415], [-2.001, 4.002, 2.83], [-2.001, 8.005, 2.83], [-10.006, 12.007, 2.83], [2.001, 4.002, 2.83], [-6.004, 8.005, 2.83], [-6.004, 12.007, 2.83], [4.002, 4.002, 4.245], [0.0, 4.002, 4.245], [-4.002, 12.007, 4.245], [-8.005, 12.007, 4.245], [0.0, 8.005, 4.245], [-4.002, 8.005, 4.245], [-0.012, 1.986, 5.633], [-0.014, 6.012, 5.643], [-8.0, 9.997, 5.687], [-7.997, 13.992, 5.669], [-4.019, 6.022, 5.653], [-4.02, 10.018, 5.698], [-10.029, 13.953, 7.036], [1.992, 5.99, 7.035], [-2.02, 6.05, 7.048], [-5.993, 13.973, 7.112], [-6.002, 6.051, 7.097], [-6.025, 10.01, 7.158], [-2.002, 4.026, 8.403], [1.948, 3.945, 8.411], [-10.037, 11.984, 8.5], [-1.996, 8.054, 8.483], [-6.036, 12.009, 8.602], [-5.997, 8.008, 8.603], [3.93, 3.948, 9.821], [0.018, 7.941, 9.828], [-0.031, 3.985, 9.857], [-8.094, 12.098, 10.013], [-4.011, 11.94, 10.02], [-3.94, 8.013, 9.986], [-0.396, 1.918, 11.11], [-3.725, 5.923, 11.21], [-8.233, 10.029, 11.336], [0.247, 6.006, 11.269], [-8.342, 14.15, 11.497], [-3.947, 9.972, 11.626], [-1.584, 5.281, 13.179], [-6.265, 9.914, 13.243], [1.132, 2.626, 13.183], [-8.565, 12.142, 13.325], [-3.866, 7.513, 13.354], [-6.546, 14.19, 13.831], [-1.853, 9.579, 13.847], [0.627, 7.11, 13.858], [3.046, 4.841, 13.835], [-4.209, 11.916, 13.946], [-0.961, 3.225, 14.431], [-10.586, 12.633, 14.486], [-5.832, 7.972, 14.6], [-8.186, 10.243, 14.643], [-3.494, 5.497, 14.557], [-0.718, 5.817, 15.363], [-5.524, 10.574, 15.439], [1.725, 3.454, 15.323], [-7.9, 12.994, 15.436], [-3.119, 8.252, 15.452], [-0.705, 8.227, 16.176], [-7.87, 15.467, 16.159], [-5.508, 13.026, 16.246], [1.77, 5.888, 16.168], [-3.065, 10.665, 16.265], [-7.464, 11.04, 16.928], [-9.889, 13.494, 16.83], [-0.238, 3.881, 16.796], [-2.664, 6.245, 16.874], [-5.067, 8.661, 16.93], [-7.547, 8.586, 17.695], [-9.95, 11.018, 17.634], [-0.331, 1.401, 17.62], [-2.725, 3.791, 17.62], [-5.116, 6.175, 17.664], [-6.18, 12.364, 18.548], [-8.592, 14.783, 18.475], [1.044, 5.176, 18.452], [-1.354, 7.541, 18.493], [-3.758, 9.948, 18.556], [-6.229, 9.88, 19.287], [-8.671, 12.323, 19.246], [0.949, 2.717, 19.222], [-1.412, 5.072, 19.236], [-3.822, 7.47, 19.272], [-4.239, 11.885, 19.996], [-6.679, 14.326, 19.954], [2.95, 4.702, 19.947], [0.574, 7.082, 19.954], [-1.811, 9.455, 19.977], [-8.184, 10.387, 20.685], [-10.591, 12.804, 20.696], [-0.967, 3.16, 20.71], [-3.335, 5.542, 20.72], [-5.747, 7.944, 20.711], [-5.537, 10.585, 21.588], [-7.974, 13.018, 21.565], [1.638, 3.407, 21.559], [-0.727, 5.778, 21.571], [-3.118, 8.154, 21.594], [-5.487, 13.092, 22.284], [-7.894, 15.504, 22.31], [1.735, 5.86, 22.327], [-0.646, 8.24, 22.333], [-3.036, 10.639, 22.314], [-7.479, 11.073, 22.991], [-9.904, 13.504, 23.021], [-0.276, 3.857, 23.048], [-2.638, 6.225, 23.056], [-5.059, 8.654, 23.017], [-7.541, 8.599, 23.717], [-9.952, 11.02, 23.736], [-0.35, 1.4, 23.806], [-2.736, 3.768, 23.824], [-5.116, 6.175, 23.782], [-6.177, 12.381, 24.582], [-8.595, 14.781, 24.637], [1.032, 5.148, 24.654], [-1.363, 7.542, 24.663], [-3.757, 9.948, 24.624], [-6.244, 9.897, 25.344], [-8.627, 12.307, 25.349], [0.938, 2.704, 25.445], [-1.438, 5.047, 25.48], [-3.829, 7.496, 25.398]]}}, {"contact_face": "(001)", "contact_strains_percent": [4.7, -4.7], "area_angstrom2": 96.1, "formula": "Be48Pd50Si40Te54", "electron_barrier_eV": 2.25, "hole_barrier_eV": 0.16, "interface_energy_J_per_m2": 0.81, "k_mesh": [4, 4, 1], "largest_force_eV_per_angstrom": 0.052, "relaxation_settled": true, "thickest_mixed_layer_angstrom": 0.0, "contact_atoms": 90, "contact_atoms_over_3.6_angstrom_from_the_semiconductors": 65, "structure_from_the_learned_potential": {"lattice_angstrom": [[4.002, 8.005, 0.0], [-8.005, 8.005, 0.0], [-0.407, 5.909, 39.414]], "species": ["Pd", "Pd", "Pd", "Pd", "Pd", "Si", "Si", "Si", "Si", "Si", "Si", "Si", "Si", "Si", "Si", "Pd", "Pd", "Pd", "Pd", "Pd", "Pd", "Pd", "Pd", "Pd", "Pd", "Be", "Te", "Te", "Te", "Te", "Te", "Te", "Be", "Be", "Be", "Be", "Be", "Te", "Te", "Te", "Te", "Te", "Te", "Be", "Be", "Be", "Be", "Be", "Be", "Te", "Te", "Te", "Te", "Te", "Te", "Be", "Be", "Be", "Be", "Be", "Be", "Te", "Te", "Te", "Te", "Te", "Te", "Be", "Be", "Be", "Be", "Be", "Be", "Te", "Te", "Te", "Te", "Te", "Te", "Be", "Be", "Be", "Be", "Be", "Be", "Te", "Te", "Te", "Te", "Te", "Te", "Be", "Be", "Be", "Be", "Be", "Be", "Te", "Te", "Te", "Te", "Te", "Te", "Be", "Be", "Be", "Be", "Be", "Be", "Te", "Te", "Te", "Te", "Te", "Te", "Be", "Be", "Be", "Be", "Be", "Te", "Te", "Te", "Te", "Te", "Te", "Be", "Pd", "Pd", "Pd", "Pd", "Pd", "Pd", "Pd", "Pd", "Pd", "Pd", "Si", "Si", "Si", "Si", "Si", "Si", "Si", "Si", "Si", "Si", "Pd", "Pd", "Pd", "Pd", "Pd", "Pd", "Pd", "Pd", "Pd", "Pd", "Si", "Si", "Si", "Si", "Si", "Si", "Si", "Si", "Si", "Si", "Pd", "Pd", "Pd", "Pd", "Pd", "Pd", "Pd", "Pd", "Pd", "Pd", "Si", "Si", "Si", "Si", "Si", "Si", "Si", "Si", "Si", "Si", "Pd", "Pd", "Pd", "Pd", "Pd"], "cartesian_positions_angstrom": [[-6.304, 9.785, -16.316], [-5.505, 6.56, -16.306], [0.114, 8.165, -16.318], [0.951, 4.977, -16.29], [-0.728, 11.375, -16.263], [-1.233, 6.013, -15.499], [-3.678, 15.645, -15.479], [-2.096, 9.193, -15.462], [-0.498, 2.879, -15.428], [-2.884, 12.432, -15.302], [-3.716, 7.052, -14.725], [1.869, 8.642, -14.666], [-2.966, 3.845, -14.644], [-4.594, 10.244, -14.604], [2.716, 5.46, -14.556], [-5.83, 8.14, -14.01], [1.339, 3.451, -13.991], [0.582, 6.64, -13.987], [-4.974, 5.04, -13.934], [-0.278, 9.69, -13.973], [-2.23, 5.753, -13.374], [-3.127, 8.852, -13.335], [-1.573, 2.528, -13.298], [3.368, 7.422, -13.301], [-3.941, 12.034, -13.168], [-0.118, 8.027, -12.254], [0.722, 1.579, -12.097], [-0.07, 5.796, -11.377], [-4.138, 6.233, -11.403], [0.248, 10.116, -11.311], [-4.062, 13.892, -11.165], [-3.756, 10.214, -11.125], [-5.896, 9.934, -9.983], [-2.137, 6.001, -9.891], [-2.028, 14.003, -9.858], [-1.768, 10.105, -9.801], [1.961, 5.952, -9.775], [1.996, 8.023, -8.566], [-2.029, 3.996, -8.545], [1.926, 3.898, -8.501], [-1.952, 8.037, -8.498], [-6.002, 8.008, -8.49], [-1.932, 12.062, -8.397], [3.926, 7.99, -7.114], [-3.968, 8.025, -7.09], [0.081, 7.977, -7.094], [-4.027, 11.996, -7.091], [-0.097, 3.996, -7.094], [-3.899, 4.048, -7.044], [-0.016, 1.985, -5.662], [0.004, 5.991, -5.651], [0.01, 10.005, -5.66], [-3.991, 6.04, -5.638], [-4.001, 10.01, -5.656], [-4.009, 13.998, -5.666], [-2.001, 14.008, -4.245], [-6.004, 10.006, -4.245], [2.001, 6.004, -4.245], [-2.001, 2.001, -4.245], [-2.001, 6.004, -4.245], [-2.001, 10.006, -4.245], [-6.004, 8.005, -2.83], [-6.004, 12.007, -2.83], [2.001, 8.005, -2.83], [-2.001, 4.002, -2.83], [-2.001, 8.005, -2.83], [-2.001, 12.007, -2.83], [-4.002, 4.002, -1.415], [-4.002, 8.005, -1.415], [-4.002, 12.007, -1.415], [0.0, 0.0, -1.415], [0.0, 4.002, -1.415], [0.0, 8.005, -1.415], [-4.002, 6.004, 0.0], [-4.002, 10.006, 0.0], [-4.002, 14.008, 0.0], [0.0, 2.001, 0.0], [0.0, 6.004, 0.0], [0.0, 10.006, 0.0], [-2.001, 2.001, 1.415], [-2.001, 6.004, 1.415], [-2.001, 10.006, 1.415], [-6.004, 6.004, 1.415], [-6.004, 10.006, 1.415], [2.001, 6.004, 1.415], [-2.001, 4.002, 2.83], [-2.001, 8.005, 2.83], [-2.001, 12.007, 2.83], [-6.004, 8.005, 2.83], [-6.004, 12.007, 2.83], [2.001, 8.005, 2.83], [0.0, 0.0, 4.245], [0.0, 4.002, 4.245], [0.0, 8.005, 4.245], [-4.002, 4.002, 4.245], [-4.002, 8.005, 4.245], [-4.002, 12.007, 4.245], [0.011, 2.006, 5.654], [0.033, 5.996, 5.662], [-0.008, 10.007, 5.652], [-4.019, 6.0, 5.656], [-4.027, 10.006, 5.655], [-4.007, 14.004, 5.644], [-1.988, 6.064, 7.049], [2.005, 9.981, 7.051], [-2.026, 9.96, 7.075], [-6.044, 6.077, 7.102], [2.041, 5.977, 7.117], [-6.014, 9.966, 7.139], [-1.965, 4.006, 8.425], [-2.107, 7.999, 8.459], [-2.052, 12.015, 8.465], [2.035, 7.999, 8.502], [-6.003, 8.011, 8.537], [-5.941, 11.982, 8.606], [-0.078, 8.006, 9.69], [-3.992, 4.021, 9.755], [-0.023, 3.985, 9.925], [-7.961, 8.038, 9.961], [-3.906, 11.996, 10.113], [-0.122, 10.004, 11.052], [-4.192, 6.09, 11.059], [-0.157, 6.028, 11.263], [0.199, 2.07, 11.378], [-4.141, 14.078, 11.45], [-3.367, 10.124, 11.879], [-2.324, 6.453, 12.412], [-5.679, 10.722, 13.198], [1.718, 6.087, 13.226], [-3.902, 4.445, 13.244], [-4.655, 7.69, 13.264], [0.905, 9.347, 13.376], [-1.832, 8.401, 13.942], [-3.433, 14.845, 13.964], [-2.678, 11.756, 13.965], [-0.307, 2.11, 14.006], [-1.036, 5.4, 14.006], [-5.347, 5.784, 14.572], [-6.216, 8.896, 14.592], [1.053, 4.177, 14.596], [-0.595, 10.634, 14.644], [0.318, 7.42, 14.642], [-4.552, 11.14, 15.332], [-2.878, 4.727, 15.382], [2.716, 6.312, 15.406], [-3.68, 7.958, 15.423], [1.923, 9.544, 15.501], [-2.327, 10.067, 16.267], [0.1, 0.43, 16.282], [-0.697, 3.705, 16.284], [-3.085, 13.267, 16.292], [-1.478, 6.917, 16.318], [2.107, 4.448, 16.938], [1.318, 7.638, 16.979], [0.496, 10.901, 16.969], [-4.274, 6.061, 16.914], [-5.116, 9.286, 16.918], [0.691, 2.331, 17.731], [-0.095, 5.545, 17.756], [-0.893, 8.775, 17.75], [-1.703, 11.937, 17.756], [-6.494, 7.123, 17.751], [-4.081, 12.974, 18.558], [3.124, 8.174, 18.563], [-1.676, 3.393, 18.559], [-2.483, 6.587, 18.564], [-3.302, 9.782, 18.542], [-5.499, 10.847, 19.33], [1.722, 6.023, 19.345], [0.92, 9.268, 19.334], [-3.88, 4.466, 19.342], [-4.692, 7.658, 19.324], [-0.284, 2.044, 20.056], [-1.078, 5.254, 20.08], [-1.896, 8.469, 20.05], [-2.686, 11.626, 20.054], [-3.489, 14.86, 20.069], [1.112, 4.16, 20.848], [0.315, 7.388, 20.822], [-0.472, 10.594, 20.852], [-5.284, 5.782, 20.829], [-6.1, 8.981, 20.852], [-4.517, 11.118, 21.641], [2.702, 6.342, 21.654], [1.909, 9.546, 21.642], [-2.875, 4.734, 21.656], [-3.725, 7.957, 21.65], [-3.095, 13.225, 22.405], [0.095, 0.484, 22.48], [-0.665, 3.621, 22.481], [-1.497, 6.911, 22.449], [-2.312, 10.046, 22.432]]}, "structure_relaxed_in_r2scan": {"lattice_angstrom": [[4.002, 8.005, 0.0], [-8.005, 8.005, 0.0], [-0.406, 5.916, 39.431]], "species": ["Pd", "Pd", "Pd", "Pd", "Pd", "Si", "Si", "Si", "Si", "Si", "Si", "Si", "Si", "Si", "Si", "Pd", "Pd", "Pd", "Pd", "Pd", "Pd", "Pd", "Pd", "Pd", "Pd", "Be", "Te", "Te", "Te", "Te", "Te", "Te", "Be", "Be", "Be", "Be", "Be", "Te", "Te", "Te", "Te", "Te", "Te", "Be", "Be", "Be", "Be", "Be", "Be", "Te", "Te", "Te", "Te", "Te", "Te", "Be", "Be", "Be", "Be", "Be", "Be", "Te", "Te", "Te", "Te", "Te", "Te", "Be", "Be", "Be", "Be", "Be", "Be", "Te", "Te", "Te", "Te", "Te", "Te", "Be", "Be", "Be", "Be", "Be", "Be", "Te", "Te", "Te", "Te", "Te", "Te", "Be", "Be", "Be", "Be", "Be", "Be", "Te", "Te", "Te", "Te", "Te", "Te", "Be", "Be", "Be", "Be", "Be", "Be", "Te", "Te", "Te", "Te", "Te", "Te", "Be", "Be", "Be", "Be", "Be", "Te", "Te", "Te", "Te", "Te", "Te", "Be", "Pd", "Pd", "Pd", "Pd", "Pd", "Pd", "Pd", "Pd", "Pd", "Pd", "Si", "Si", "Si", "Si", "Si", "Si", "Si", "Si", "Si", "Si", "Pd", "Pd", "Pd", "Pd", "Pd", "Pd", "Pd", "Pd", "Pd", "Pd", "Si", "Si", "Si", "Si", "Si", "Si", "Si", "Si", "Si", "Si", "Pd", "Pd", "Pd", "Pd", "Pd", "Pd", "Pd", "Pd", "Pd", "Pd", "Si", "Si", "Si", "Si", "Si", "Si", "Si", "Si", "Si", "Si", "Pd", "Pd", "Pd", "Pd", "Pd"], "cartesian_positions_angstrom": [[-6.303, 9.765, -16.36], [-5.525, 6.574, -16.327], [0.081, 8.159, -16.316], [0.926, 4.991, -16.317], [-0.728, 11.355, -16.292], [-1.243, 6.009, -15.493], [-3.675, 15.634, -15.467], [-2.09, 9.202, -15.434], [-0.493, 2.88, -15.435], [-2.885, 12.433, -15.306], [-3.758, 7.042, -14.71], [1.833, 8.63, -14.651], [-2.949, 3.846, -14.661], [-4.617, 10.222, -14.584], [2.708, 5.454, -14.536], [-5.844, 8.163, -14.006], [1.338, 3.442, -14.005], [0.588, 6.605, -13.968], [-4.97, 5.007, -13.967], [-0.278, 9.742, -13.946], [-2.247, 5.756, -13.376], [-3.11, 8.826, -13.324], [-1.556, 2.492, -13.304], [3.36, 7.454, -13.3], [-3.934, 12.018, -13.178], [-0.088, 8.038, -12.25], [0.704, 1.577, -12.062], [-0.075, 5.819, -11.352], [-4.085, 6.237, -11.345], [0.199, 10.123, -11.276], [-4.041, 13.89, -11.169], [-3.778, 10.2, -11.109], [-5.898, 9.946, -9.949], [-2.108, 6.011, -9.85], [-2.018, 14.021, -9.849], [-1.807, 10.11, -9.78], [1.977, 5.94, -9.802], [2.001, 8.013, -8.571], [-2.02, 3.992, -8.536], [1.93, 3.915, -8.494], [-1.958, 8.039, -8.478], [-6.009, 8.018, -8.478], [-1.934, 12.069, -8.39], [3.928, 7.996, -7.104], [-3.976, 8.022, -7.074], [0.082, 7.98, -7.088], [-4.022, 12.003, -7.08], [-0.088, 4.002, -7.081], [-3.906, 4.045, -7.036], [-0.019, 1.991, -5.666], [0.004, 5.996, -5.652], [0.014, 10.005, -5.662], [-3.992, 6.037, -5.637], [-4.003, 10.014, -5.66], [-4.01, 14.003, -5.669], [-2.001, 14.008, -4.245], [-6.004, 10.006, -4.245], [2.001, 6.004, -4.245], [-2.001, 2.001, -4.245], [-2.001, 6.004, -4.245], [-2.001, 10.006, -4.245], [-6.004, 8.005, -2.83], [-6.004, 12.007, -2.83], [2.001, 8.005, -2.83], [-2.001, 4.002, -2.83], [-2.001, 8.005, -2.83], [-2.001, 12.007, -2.83], [-4.002, 4.002, -1.415], [-4.002, 8.005, -1.415], [-4.002, 12.007, -1.415], [0.0, 0.0, -1.415], [0.0, 4.002, -1.415], [0.0, 8.005, -1.415], [-4.002, 6.004, 0.0], [-4.002, 10.006, 0.0], [-4.002, 14.008, 0.0], [0.0, 2.001, 0.0], [0.0, 6.004, 0.0], [0.0, 10.006, 0.0], [-2.001, 2.001, 1.415], [-2.001, 6.004, 1.415], [-2.001, 10.006, 1.415], [-6.004, 6.004, 1.415], [-6.004, 10.006, 1.415], [2.001, 6.004, 1.415], [-2.001, 4.002, 2.83], [-2.001, 8.005, 2.83], [-2.001, 12.007, 2.83], [-6.004, 8.005, 2.83], [-6.004, 12.007, 2.83], [2.001, 8.005, 2.83], [0.0, 0.0, 4.245], [0.0, 4.002, 4.245], [0.0, 8.005, 4.245], [-4.002, 4.002, 4.245], [-4.002, 8.005, 4.245], [-4.002, 12.007, 4.245], [0.005, 2.006, 5.661], [0.029, 5.996, 5.665], [-0.006, 10.01, 5.657], [-4.018, 6.002, 5.661], [-4.021, 10.006, 5.661], [-4.006, 14.004, 5.651], [-1.991, 6.048, 7.045], [2.002, 9.993, 7.055], [-2.017, 9.967, 7.068], [-6.035, 6.068, 7.093], [2.035, 5.976, 7.103], [-6.012, 9.979, 7.117], [-1.982, 4.008, 8.443], [-2.083, 7.996, 8.45], [-2.05, 12.018, 8.473], [2.03, 7.996, 8.49], [-6.006, 8.018, 8.521], [-5.958, 11.989, 8.589], [-0.057, 7.999, 9.721], [-4.011, 4.022, 9.782], [-0.029, 3.985, 9.921], [-7.97, 8.036, 9.948], [-3.932, 12.012, 10.06], [-0.08, 9.996, 11.048], [-4.142, 6.155, 11.005], [-0.169, 6.024, 11.265], [0.168, 2.065, 11.362], [-4.121, 14.095, 11.423], [-3.427, 10.152, 11.817], [-2.335, 6.431, 12.414], [-5.672, 10.725, 13.201], [1.743, 6.089, 13.232], [-3.907, 4.434, 13.226], [-4.68, 7.679, 13.266], [0.956, 9.371, 13.369], [-1.813, 8.404, 13.927], [-3.461, 14.847, 13.943], [-2.68, 11.729, 13.95], [-0.29, 2.119, 13.998], [-1.0, 5.423, 13.999], [-5.388, 5.753, 14.528], [-6.224, 8.894, 14.592], [1.065, 4.17, 14.602], [-0.621, 10.614, 14.609], [0.334, 7.449, 14.642], [-4.538, 11.144, 15.337], [-2.862, 4.73, 15.341], [2.719, 6.313, 15.421], [-3.669, 7.938, 15.394], [1.938, 9.553, 15.496], [-2.327, 10.035, 16.29], [0.088, 0.441, 16.294], [-0.704, 3.701, 16.285], [-3.107, 13.262, 16.3], [-1.48, 6.935, 16.324], [2.102, 4.439, 16.944], [1.319, 7.64, 16.985], [0.504, 10.91, 16.951], [-4.266, 6.052, 16.88], [-5.108, 9.266, 16.909], [0.713, 2.338, 17.734], [-0.082, 5.555, 17.754], [-0.871, 8.782, 17.762], [-1.693, 11.928, 17.74], [-6.474, 7.125, 17.731], [-4.091, 12.977, 18.559], [3.109, 8.166, 18.578], [-1.694, 3.389, 18.568], [-2.503, 6.573, 18.561], [-3.31, 9.772, 18.558], [-5.488, 10.838, 19.35], [1.732, 6.013, 19.356], [0.927, 9.283, 19.345], [-3.883, 4.468, 19.354], [-4.684, 7.645, 19.34], [-0.276, 2.043, 20.053], [-1.081, 5.259, 20.069], [-1.888, 8.445, 20.051], [-2.687, 11.645, 20.049], [-3.473, 14.87, 20.057], [1.092, 4.152, 20.848], [0.308, 7.378, 20.814], [-0.484, 10.589, 20.844], [-5.299, 5.773, 20.83], [-6.114, 8.97, 20.854], [-4.5, 11.137, 21.662], [2.722, 6.355, 21.653], [1.921, 9.556, 21.663], [-2.872, 4.757, 21.667], [-3.701, 7.957, 21.663], [-3.094, 13.251, 22.43], [0.106, 0.481, 22.512], [-0.677, 3.625, 22.499], [-1.496, 6.893, 22.482], [-2.299, 10.056, 22.427]]}}, {"contact_face": "(110)", "contact_strains_percent": [3.2, -3.6], "area_angstrom2": 80.1, "formula": "Be41Pd37Si30Te45", "electron_barrier_eV": 1.77, "hole_barrier_eV": 0.64, "interface_energy_J_per_m2": 0.88, "k_mesh": [4, 4, 1], "largest_force_eV_per_angstrom": 0.097, "relaxation_settled": true, "thickest_mixed_layer_angstrom": 0.0, "contact_atoms": 67, "contact_atoms_over_3.6_angstrom_from_the_semiconductors": 49, "structure_from_the_learned_potential": {"lattice_angstrom": [[4.002, 8.005, 0.0], [-8.005, 4.002, 0.0], [-3.649, 0.133, 37.809]], "species": ["Pd", "Pd", "Pd", "Pd", "Si", "Si", "Si", "Si", "Pd", "Pd", "Pd", "Pd", "Si", "Si", "Pd", "Pd", "Pd", "Pd", "Te", "Te", "Te", "Te", "Te", "Be", "Be", "Be", "Be", "Be", "Te", "Te", "Te", "Te", "Te", "Be", "Be", "Be", "Be", "Be", "Te", "Te", "Te", "Te", "Te", "Be", "Be", "Be", "Be", "Be", "Te", "Te", "Te", "Te", "Te", "Be", "Be", "Be", "Be", "Be", "Te", "Te", "Te", "Te", "Te", "Be", "Be", "Be", "Be", "Be", "Te", "Te", "Te", "Te", "Te", "Be", "Be", "Be", "Be", "Be", "Te", "Te", "Te", "Te", "Te", "Be", "Be", "Be", "Be", "Be", "Te", "Te", "Te", "Te", "Te", "Be", "Be", "Be", "Be", "Be", "Te", "Te", "Te", "Te", "Te", "Be", "Pd", "Pd", "Pd", "Pd", "Pd", "Si", "Si", "Si", "Si", "Pd", "Pd", "Pd", "Pd", "Si", "Si", "Si", "Si", "Pd", "Pd", "Pd", "Pd", "Si", "Si", "Si", "Si", "Pd", "Pd", "Pd", "Pd", "Si", "Si", "Si", "Si", "Pd", "Pd", "Pd", "Pd", "Si", "Si", "Si", "Si", "Pd", "Pd", "Pd", "Pd", "Si", "Si", "Si", "Si"], "cartesian_positions_angstrom": [[-4.994, 3.565, -15.795], [-3.054, 7.472, -15.79], [1.023, 5.547, -15.736], [-1.041, 1.383, -15.675], [-3.105, 5.105, -15.118], [2.944, 7.0, -15.044], [-3.083, 2.328, -14.683], [-5.042, 8.513, -14.656], [-1.096, 3.928, -14.5], [-2.938, 10.014, -14.471], [-5.163, 6.131, -14.387], [0.84, 8.007, -14.248], [0.473, 2.104, -13.884], [-1.242, 8.633, -13.245], [-3.754, 3.919, -13.132], [3.671, 8.11, -13.018], [1.329, 4.051, -12.952], [-3.552, 8.003, -12.828], [0.075, 6.086, -11.58], [-3.951, 5.891, -11.319], [-0.142, 10.082, -11.256], [-4.021, 10.094, -11.268], [0.019, 2.048, -11.196], [-1.87, 5.949, -10.039], [1.902, 6.02, -9.981], [-2.079, 1.978, -9.902], [-5.931, 5.966, -9.878], [-2.071, 10.091, -9.817], [-1.991, 7.975, -8.552], [-1.991, 4.0, -8.516], [2.003, 4.011, -8.522], [1.989, 7.995, -8.499], [-6.004, 4.032, -8.402], [-3.99, 7.999, -7.11], [0.011, 3.991, -7.086], [-0.018, 8.004, -7.089], [-3.976, 4.014, -7.049], [3.976, 8.015, -7.044], [0.005, 10.0, -5.66], [-3.996, 6.016, -5.658], [-4.001, 9.994, -5.668], [-0.007, 2.009, -5.648], [-0.002, 5.999, -5.671], [2.001, 6.004, -4.245], [-2.001, 2.001, -4.245], [-2.001, 6.004, -4.245], [-2.001, 10.006, -4.245], [-6.004, 6.004, -4.245], [2.001, 8.005, -2.83], [-2.001, 4.002, -2.83], [-2.001, 8.005, -2.83], [-6.004, 4.002, -2.83], [-6.004, 8.005, -2.83], [-4.002, 8.005, -1.415], [0.0, 0.0, -1.415], [0.0, 4.002, -1.415], [0.0, 8.005, -1.415], [-4.002, 4.002, -1.415], [-4.002, 10.006, 0.0], [0.0, 2.001, 0.0], [0.0, 6.004, 0.0], [0.0, 10.006, 0.0], [-4.002, 6.004, 0.0], [-2.001, 6.004, 1.415], [-2.001, 10.006, 1.415], [-6.004, 6.004, 1.415], [2.001, 6.004, 1.415], [-2.001, 2.001, 1.415], [-2.001, 8.005, 2.83], [-6.004, 4.002, 2.83], [-6.004, 8.005, 2.83], [2.001, 8.005, 2.83], [-2.001, 4.002, 2.83], [0.0, 4.002, 4.245], [0.0, 8.005, 4.245], [-4.002, 4.002, 4.245], [-4.002, 8.005, 4.245], [4.002, 8.005, 4.245], [0.0, 5.993, 5.66], [-0.007, 10.005, 5.658], [-3.997, 6.004, 5.647], [-3.998, 10.005, 5.666], [-0.004, 2.006, 5.662], [-5.993, 6.009, 7.062], [-2.016, 2.014, 7.076], [2.001, 5.997, 7.077], [-2.005, 5.99, 7.07], [-1.999, 10.0, 7.094], [2.017, 8.016, 8.464], [-2.008, 7.968, 8.485], [-6.008, 7.99, 8.503], [-5.971, 4.025, 8.494], [-2.05, 4.006, 8.533], [0.029, 8.089, 9.866], [-0.028, 3.935, 9.894], [-3.983, 11.985, 9.888], [-4.009, 7.974, 9.948], [-4.034, 4.04, 10.019], [-3.827, 9.994, 11.185], [0.042, 6.017, 11.226], [-0.059, 1.977, 11.312], [-0.131, 9.957, 11.401], [-4.107, 6.032, 11.516], [-1.985, 6.405, 12.553], [-2.042, 1.713, 13.12], [-6.206, 6.181, 13.354], [-0.371, 8.172, 13.551], [-4.094, 10.371, 13.751], [-2.133, 4.37, 13.748], [-0.167, 5.787, 13.955], [-6.224, 3.886, 14.078], [-0.183, 3.17, 14.337], [-2.238, 9.222, 14.47], [1.719, 4.686, 14.976], [-4.277, 2.73, 15.033], [-2.27, 6.805, 15.019], [-0.195, 0.84, 15.112], [-4.786, 6.744, 15.237], [1.293, 8.81, 15.26], [2.784, 6.744, 15.833], [-3.248, 4.768, 15.864], [0.32, 6.775, 16.321], [-3.763, 8.77, 16.343], [-1.717, 2.807, 16.391], [-5.695, 4.716, 16.486], [0.272, 4.295, 16.868], [-1.757, 10.258, 16.866], [-1.734, 7.718, 17.315], [0.275, 1.721, 17.359], [0.281, 9.213, 17.744], [-5.732, 7.227, 17.742], [-1.731, 5.275, 17.793], [-3.772, 11.234, 17.828], [1.731, 7.229, 18.305], [-4.224, 5.278, 18.347], [-2.683, 3.181, 18.722], [-4.696, 9.172, 18.742], [0.824, 5.152, 19.279], [-5.183, 3.196, 19.192], [-1.221, 1.189, 19.277], [-3.201, 7.22, 19.292], [0.829, 2.702, 19.749], [-1.164, 8.718, 19.739], [-1.201, 6.131, 20.201], [-7.175, 4.159, 20.198], [0.775, 7.574, 20.732], [-5.176, 5.602, 20.75], [-1.248, 3.66, 20.666], [-3.194, 9.688, 20.654], [2.354, 5.652, 21.207], [-3.729, 3.638, 21.196], [-2.169, 1.578, 21.61], [-4.182, 7.61, 21.739]]}, "structure_relaxed_in_r2scan": {"lattice_angstrom": [[4.002, 8.005, 0.0], [-8.005, 4.002, 0.0], [-3.636, 0.158, 37.785]], "species": ["Pd", "Pd", "Pd", "Pd", "Si", "Si", "Si", "Si", "Pd", "Pd", "Pd", "Pd", "Si", "Si", "Pd", "Pd", "Pd", "Pd", "Te", "Te", "Te", "Te", "Te", "Be", "Be", "Be", "Be", "Be", "Te", "Te", "Te", "Te", "Te", "Be", "Be", "Be", "Be", "Be", "Te", "Te", "Te", "Te", "Te", "Be", "Be", "Be", "Be", "Be", "Te", "Te", "Te", "Te", "Te", "Be", "Be", "Be", "Be", "Be", "Te", "Te", "Te", "Te", "Te", "Be", "Be", "Be", "Be", "Be", "Te", "Te", "Te", "Te", "Te", "Be", "Be", "Be", "Be", "Be", "Te", "Te", "Te", "Te", "Te", "Be", "Be", "Be", "Be", "Be", "Te", "Te", "Te", "Te", "Te", "Be", "Be", "Be", "Be", "Be", "Te", "Te", "Te", "Te", "Te", "Be", "Pd", "Pd", "Pd", "Pd", "Pd", "Si", "Si", "Si", "Si", "Pd", "Pd", "Pd", "Pd", "Si", "Si", "Si", "Si", "Pd", "Pd", "Pd", "Pd", "Si", "Si", "Si", "Si", "Pd", "Pd", "Pd", "Pd", "Si", "Si", "Si", "Si", "Pd", "Pd", "Pd", "Pd", "Si", "Si", "Si", "Si", "Pd", "Pd", "Pd", "Pd", "Si", "Si", "Si", "Si"], "cartesian_positions_angstrom": [[-4.991, 3.526, -15.787], [-3.069, 7.429, -15.758], [1.021, 5.527, -15.752], [-1.042, 1.37, -15.662], [-3.137, 5.06, -15.101], [2.92, 6.98, -15.058], [-3.113, 2.266, -14.658], [-5.066, 8.49, -14.626], [-1.114, 3.922, -14.47], [-2.978, 10.017, -14.481], [-5.156, 6.108, -14.291], [0.833, 7.94, -14.211], [0.467, 2.108, -13.882], [-1.18, 8.809, -13.291], [-3.726, 3.882, -13.081], [3.635, 8.113, -13.022], [1.316, 4.024, -12.875], [-3.51, 8.027, -12.817], [0.094, 6.108, -11.602], [-3.966, 5.908, -11.337], [-0.133, 10.058, -11.198], [-4.015, 10.115, -11.263], [0.019, 2.064, -11.193], [-1.873, 5.967, -10.062], [1.92, 6.009, -9.991], [-2.064, 1.98, -9.877], [-5.938, 5.968, -9.883], [-2.072, 10.084, -9.802], [-1.996, 7.972, -8.547], [-1.994, 4.015, -8.522], [2.002, 4.012, -8.524], [1.998, 7.987, -8.492], [-6.009, 4.035, -8.402], [-3.995, 7.997, -7.109], [0.009, 3.993, -7.093], [-0.018, 8.004, -7.092], [-3.978, 4.015, -7.056], [3.979, 8.017, -7.044], [0.005, 10.003, -5.665], [-3.998, 6.015, -5.657], [-4.001, 9.996, -5.666], [-0.007, 2.012, -5.651], [-0.001, 6.0, -5.672], [2.001, 6.004, -4.245], [-2.001, 2.001, -4.245], [-2.001, 6.004, -4.245], [-2.001, 10.006, -4.245], [-6.004, 6.004, -4.245], [2.001, 8.005, -2.83], [-2.001, 4.002, -2.83], [-2.001, 8.005, -2.83], [-6.004, 4.002, -2.83], [-6.004, 8.005, -2.83], [-4.002, 8.005, -1.415], [0.0, 0.0, -1.415], [0.0, 4.002, -1.415], [0.0, 8.005, -1.415], [-4.002, 4.002, -1.415], [-4.002, 10.006, 0.0], [0.0, 2.001, 0.0], [0.0, 6.004, 0.0], [0.0, 10.006, 0.0], [-4.002, 6.004, 0.0], [-2.001, 6.004, 1.415], [-2.001, 10.006, 1.415], [-6.004, 6.004, 1.415], [2.001, 6.004, 1.415], [-2.001, 2.001, 1.415], [-2.001, 8.005, 2.83], [-6.004, 4.002, 2.83], [-6.004, 8.005, 2.83], [2.001, 8.005, 2.83], [-2.001, 4.002, 2.83], [0.0, 4.002, 4.245], [0.0, 8.005, 4.245], [-4.002, 4.002, 4.245], [-4.002, 8.005, 4.245], [4.002, 8.005, 4.245], [-0.008, 5.999, 5.664], [-0.02, 10.01, 5.663], [-4.009, 6.005, 5.662], [-4.005, 10.004, 5.667], [-0.007, 2.005, 5.661], [-6.01, 5.99, 7.077], [-2.021, 2.025, 7.063], [1.993, 5.995, 7.074], [-2.009, 6.01, 7.08], [-2.015, 10.006, 7.102], [2.013, 8.028, 8.441], [-2.023, 7.991, 8.507], [-6.031, 7.981, 8.496], [-5.992, 4.011, 8.531], [-2.048, 4.021, 8.523], [0.042, 8.103, 9.833], [-0.046, 3.959, 9.9], [-4.019, 11.981, 9.908], [-4.04, 7.997, 9.952], [-4.018, 4.024, 10.02], [-4.246, 10.005, 11.193], [-0.026, 6.054, 11.229], [-0.048, 2.007, 11.32], [-0.087, 9.95, 11.356], [-4.12, 6.024, 11.516], [-2.027, 6.436, 12.59], [-2.028, 1.771, 13.109], [-6.165, 6.138, 13.362], [-0.287, 8.161, 13.569], [-4.091, 10.327, 13.755], [-2.111, 4.392, 13.756], [-0.148, 5.778, 13.925], [-6.227, 3.823, 14.031], [-0.146, 3.175, 14.305], [-2.182, 9.237, 14.428], [1.722, 4.671, 14.981], [-4.25, 2.742, 15.007], [-2.285, 6.845, 14.96], [-0.172, 0.847, 15.064], [-4.746, 6.801, 15.222], [1.339, 8.811, 15.266], [2.782, 6.745, 15.82], [-3.228, 4.79, 15.85], [0.33, 6.771, 16.293], [-3.714, 8.813, 16.336], [-1.694, 2.823, 16.351], [-5.674, 4.752, 16.4], [0.279, 4.297, 16.881], [-1.721, 10.285, 16.867], [-1.729, 7.697, 17.322], [0.277, 1.715, 17.35], [0.297, 9.202, 17.726], [-5.708, 7.225, 17.725], [-1.743, 5.258, 17.793], [-3.753, 11.244, 17.806], [1.743, 7.236, 18.294], [-4.238, 5.277, 18.346], [-2.65, 3.147, 18.689], [-4.652, 9.162, 18.723], [0.859, 5.147, 19.259], [-5.138, 3.178, 19.214], [-1.176, 1.169, 19.306], [-3.177, 7.207, 19.324], [0.832, 2.715, 19.736], [-1.153, 8.718, 19.724], [-1.179, 6.097, 20.179], [-7.139, 4.139, 20.196], [0.765, 7.554, 20.72], [-5.191, 5.592, 20.726], [-1.251, 3.645, 20.655], [-3.184, 9.681, 20.655], [2.381, 5.618, 21.209], [-3.699, 3.647, 21.21], [-2.142, 1.546, 21.648], [-4.195, 7.584, 21.764]]}}, {"contact_face": "(001)", "contact_strains_percent": [3.7, -3.8], "area_angstrom2": 96.1, "formula": "Be47Pd50Si40Te55", "electron_barrier_eV": 2.3, "hole_barrier_eV": 0.11, "interface_energy_J_per_m2": 0.86, "k_mesh": [4, 4, 1], "largest_force_eV_per_angstrom": 0.088, "relaxation_settled": true, "thickest_mixed_layer_angstrom": 0.0, "contact_atoms": 90, "contact_atoms_over_3.6_angstrom_from_the_semiconductors": 64, "structure_from_the_learned_potential": {"lattice_angstrom": [[4.002, 8.005, 0.0], [-8.005, 8.005, 0.0], [-2.28, 0.968, 39.593]], "species": ["Pd", "Pd", "Pd", "Pd", "Pd", "Si", "Si", "Si", "Si", "Si", "Si", "Si", "Si", "Si", "Si", "Pd", "Pd", "Pd", "Pd", "Pd", "Pd", "Pd", "Pd", "Pd", "Pd", "Te", "Te", "Te", "Te", "Te", "Te", "Te", "Be", "Be", "Be", "Be", "Be", "Te", "Te", "Te", "Te", "Te", "Te", "Be", "Be", "Be", "Be", "Be", "Be", "Te", "Te", "Te", "Te", "Te", "Te", "Be", "Be", "Be", "Be", "Be", "Be", "Te", "Te", "Te", "Te", "Te", "Te", "Be", "Be", "Be", "Be", "Be", "Be", "Te", "Te", "Te", "Te", "Te", "Te", "Be", "Be", "Be", "Be", "Be", "Be", "Te", "Te", "Te", "Te", "Te", "Te", "Be", "Be", "Be", "Be", "Be", "Be", "Te", "Te", "Te", "Te", "Te", "Te", "Be", "Be", "Be", "Be", "Be", "Be", "Te", "Te", "Te", "Te", "Te", "Te", "Be", "Be", "Be", "Be", "Be", "Te", "Te", "Te", "Te", "Te", "Te", "Be", "Pd", "Pd", "Pd", "Pd", "Pd", "Pd", "Pd", "Pd", "Pd", "Pd", "Si", "Si", "Si", "Si", "Si", "Si", "Si", "Si", "Si", "Si", "Pd", "Pd", "Pd", "Pd", "Pd", "Pd", "Pd", "Pd", "Pd", "Pd", "Si", "Si", "Si", "Si", "Si", "Si", "Si", "Si", "Si", "Si", "Pd", "Pd", "Pd", "Pd", "Pd", "Pd", "Pd", "Pd", "Pd", "Pd", "Si", "Si", "Si", "Si", "Si", "Si", "Si", "Si", "Si", "Si", "Pd", "Pd", "Pd", "Pd", "Pd"], "cartesian_positions_angstrom": [[-0.654, 7.004, -16.497], [2.584, 8.608, -16.484], [-3.793, 5.431, -16.486], [-3.016, 11.811, -16.444], [-6.217, 10.216, -16.405], [0.222, 9.351, -15.813], [-0.588, 2.898, -15.724], [-2.189, 14.128, -15.719], [-3.027, 7.765, -15.658], [-5.365, 12.535, -15.619], [0.174, 5.502, -14.773], [3.335, 7.044, -14.756], [-3.017, 3.891, -14.769], [-2.276, 10.262, -14.731], [-5.49, 8.7, -14.654], [1.068, 7.758, -14.259], [-2.173, 6.121, -14.178], [-1.378, 12.521, -14.194], [0.166, 1.298, -14.126], [-4.53, 10.923, -14.093], [-0.157, 10.16, -13.632], [-0.933, 3.778, -13.545], [-6.627, 6.932, -13.526], [2.144, 5.38, -13.416], [-3.426, 8.506, -13.37], [-0.775, 7.833, -12.313], [-4.406, 6.089, -12.122], [0.223, 4.999, -11.395], [0.001, 1.95, -11.397], [-3.996, 10.322, -11.39], [-4.1, 14.215, -11.285], [0.016, 10.392, -11.011], [-6.026, 6.031, -10.026], [-5.932, 9.984, -9.982], [2.046, 5.865, -9.788], [-2.081, 10.127, -9.774], [-1.938, 1.971, -9.772], [-2.046, 8.007, -8.601], [-5.975, 8.001, -8.56], [1.921, 7.924, -8.481], [-1.956, 4.036, -8.519], [-1.976, 12.143, -8.451], [-5.956, 11.91, -8.406], [3.992, 7.981, -7.126], [-3.94, 8.022, -7.129], [-0.13, 8.028, -7.105], [-3.921, 4.017, -7.08], [-0.039, 3.975, -7.062], [-3.955, 12.016, -7.016], [0.0, 1.968, -5.662], [-0.011, 6.005, -5.664], [-0.006, 10.014, -5.656], [-3.992, 6.025, -5.661], [-3.992, 9.998, -5.647], [-4.003, 14.023, -5.644], [-2.001, 14.008, -4.245], [-6.004, 10.006, -4.245], [2.001, 6.004, -4.245], [-2.001, 2.001, -4.245], [-2.001, 6.004, -4.245], [-2.001, 10.006, -4.245], [-6.004, 8.005, -2.83], [-6.004, 12.007, -2.83], [2.001, 8.005, -2.83], [-2.001, 4.002, -2.83], [-2.001, 8.005, -2.83], [-2.001, 12.007, -2.83], [-4.002, 4.002, -1.415], [-4.002, 8.005, -1.415], [-4.002, 12.007, -1.415], [0.0, 0.0, -1.415], [0.0, 4.002, -1.415], [0.0, 8.005, -1.415], [-4.002, 6.004, 0.0], [-4.002, 10.006, 0.0], [-4.002, 14.008, 0.0], [0.0, 2.001, 0.0], [0.0, 6.004, 0.0], [0.0, 10.006, 0.0], [-2.001, 2.001, 1.415], [-2.001, 6.004, 1.415], [-2.001, 10.006, 1.415], [-6.004, 6.004, 1.415], [-6.004, 10.006, 1.415], [2.001, 6.004, 1.415], [-2.001, 4.002, 2.83], [-2.001, 8.005, 2.83], [-2.001, 12.007, 2.83], [-6.004, 8.005, 2.83], [-6.004, 12.007, 2.83], [2.001, 8.005, 2.83], [0.0, 0.0, 4.245], [0.0, 4.002, 4.245], [0.0, 8.005, 4.245], [-4.002, 4.002, 4.245], [-4.002, 8.005, 4.245], [-4.002, 12.007, 4.245], [0.007, 2.004, 5.628], [-0.006, 5.998, 5.656], [-0.023, 10.011, 5.639], [-4.015, 6.003, 5.679], [-3.994, 10.002, 5.649], [-3.988, 14.0, 5.661], [-2.012, 2.028, 7.002], [-6.0, 9.94, 7.068], [2.006, 5.988, 7.058], [-2.002, 6.056, 7.117], [-2.006, 9.919, 7.12], [-6.015, 6.074, 7.162], [2.076, 8.046, 8.383], [1.919, 3.953, 8.478], [-2.051, 3.975, 8.488], [-5.862, 8.068, 8.558], [-2.074, 11.965, 8.524], [-2.018, 7.978, 8.564], [0.079, 7.96, 9.728], [0.108, 0.248, 9.769], [-0.068, 11.799, 9.886], [-4.117, 12.214, 9.865], [-0.086, 3.915, 9.953], [-4.224, 14.284, 11.03], [0.002, 9.81, 11.262], [0.126, 5.982, 11.273], [-3.99, 5.704, 11.409], [-0.039, 2.039, 11.521], [-4.298, 11.024, 12.208], [-1.965, 6.222, 12.486], [-2.151, 2.286, 13.261], [1.232, 3.933, 13.346], [-1.299, 8.737, 13.41], [-3.692, 13.48, 13.445], [-4.426, 7.181, 13.493], [-3.194, 4.777, 13.997], [-0.144, 6.245, 14.001], [-5.686, 9.489, 14.052], [3.147, 7.86, 14.045], [-2.372, 11.138, 14.104], [-0.945, 3.968, 14.559], [-6.549, 7.243, 14.606], [-0.087, 10.492, 14.614], [2.253, 5.656, 14.634], [-3.307, 8.898, 14.655], [2.335, 9.514, 15.505], [-0.879, 7.887, 15.578], [1.518, 3.101, 15.586], [-3.243, 12.717, 15.649], [-4.05, 6.304, 15.648], [1.457, 7.167, 16.315], [-1.7, 5.562, 16.32], [-0.872, 12.0, 16.343], [-7.295, 8.783, 16.323], [-4.105, 10.397, 16.375], [-6.106, 6.384, 17.051], [-0.516, 3.159, 16.994], [-2.884, 7.994, 17.046], [-5.326, 12.781, 17.026], [0.323, 9.585, 16.998], [3.518, 7.12, 17.719], [-2.86, 3.916, 17.732], [-5.278, 8.72, 17.732], [0.314, 5.506, 17.728], [-2.055, 10.334, 17.738], [-1.305, 12.796, 18.686], [0.282, 1.578, 18.654], [-2.096, 6.393, 18.66], [-4.53, 11.202, 18.695], [1.096, 7.995, 18.661], [-3.696, 13.535, 19.381], [-2.062, 2.329, 19.372], [-4.481, 7.132, 19.365], [1.103, 3.92, 19.369], [-1.261, 8.744, 19.373], [3.12, 7.931, 20.103], [-3.249, 4.739, 20.089], [-5.706, 9.526, 20.097], [-0.076, 6.33, 20.093], [-2.489, 11.136, 20.104], [-6.526, 7.2, 20.795], [-0.9, 3.98, 20.831], [-3.32, 8.802, 20.776], [2.284, 5.578, 20.808], [-0.09, 10.399, 20.788], [-3.271, 12.72, 21.755], [2.345, 9.521, 21.751], [-4.063, 6.32, 21.71], [1.513, 3.122, 21.744], [-0.88, 7.92, 21.732], [-0.874, 12.002, 22.403], [-7.313, 8.783, 22.473], [-1.675, 5.582, 22.471], [-4.146, 10.36, 22.442], [1.481, 7.156, 22.451]]}, "structure_relaxed_in_r2scan": {"lattice_angstrom": [[4.002, 8.005, 0.0], [-8.005, 8.005, 0.0], [-2.285, 0.989, 39.59]], "species": ["Pd", "Pd", "Pd", "Pd", "Pd", "Si", "Si", "Si", "Si", "Si", "Si", "Si", "Si", "Si", "Si", "Pd", "Pd", "Pd", "Pd", "Pd", "Pd", "Pd", "Pd", "Pd", "Pd", "Te", "Te", "Te", "Te", "Te", "Te", "Te", "Be", "Be", "Be", "Be", "Be", "Te", "Te", "Te", "Te", "Te", "Te", "Be", "Be", "Be", "Be", "Be", "Be", "Te", "Te", "Te", "Te", "Te", "Te", "Be", "Be", "Be", "Be", "Be", "Be", "Te", "Te", "Te", "Te", "Te", "Te", "Be", "Be", "Be", "Be", "Be", "Be", "Te", "Te", "Te", "Te", "Te", "Te", "Be", "Be", "Be", "Be", "Be", "Be", "Te", "Te", "Te", "Te", "Te", "Te", "Be", "Be", "Be", "Be", "Be", "Be", "Te", "Te", "Te", "Te", "Te", "Te", "Be", "Be", "Be", "Be", "Be", "Be", "Te", "Te", "Te", "Te", "Te", "Te", "Be", "Be", "Be", "Be", "Be", "Te", "Te", "Te", "Te", "Te", "Te", "Be", "Pd", "Pd", "Pd", "Pd", "Pd", "Pd", "Pd", "Pd", "Pd", "Pd", "Si", "Si", "Si", "Si", "Si", "Si", "Si", "Si", "Si", "Si", "Pd", "Pd", "Pd", "Pd", "Pd", "Pd", "Pd", "Pd", "Pd", "Pd", "Si", "Si", "Si", "Si", "Si", "Si", "Si", "Si", "Si", "Si", "Pd", "Pd", "Pd", "Pd", "Pd", "Pd", "Pd", "Pd", "Pd", "Pd", "Si", "Si", "Si", "Si", "Si", "Si", "Si", "Si", "Si", "Si", "Pd", "Pd", "Pd", "Pd", "Pd"], "cartesian_positions_angstrom": [[-0.634, 6.992, -16.522], [2.592, 8.59, -16.491], [-3.796, 5.408, -16.502], [-3.011, 11.788, -16.45], [-6.208, 10.207, -16.394], [0.237, 9.325, -15.804], [-0.59, 2.882, -15.71], [-2.184, 14.109, -15.693], [-3.021, 7.742, -15.658], [-5.36, 12.527, -15.615], [0.175, 5.494, -14.758], [3.334, 7.021, -14.735], [-3.011, 3.906, -14.754], [-2.252, 10.25, -14.7], [-5.482, 8.684, -14.637], [1.075, 7.724, -14.265], [-2.146, 6.116, -14.2], [-1.38, 12.487, -14.205], [0.165, 1.255, -14.144], [-4.518, 10.9, -14.103], [-0.111, 10.142, -13.622], [-0.929, 3.751, -13.539], [-6.613, 6.903, -13.502], [2.152, 5.331, -13.4], [-3.411, 8.497, -13.372], [-0.794, 7.882, -12.303], [-4.437, 6.086, -12.088], [0.195, 4.949, -11.395], [-0.009, 1.91, -11.37], [-4.012, 10.355, -11.404], [-4.134, 14.396, -11.243], [0.003, 10.404, -10.976], [-6.038, 6.06, -10.001], [-5.932, 9.99, -9.971], [2.021, 5.889, -9.762], [-2.094, 10.143, -9.769], [-1.955, 1.95, -9.757], [-2.052, 8.024, -8.605], [-5.97, 8.014, -8.545], [1.91, 7.929, -8.455], [-1.958, 4.019, -8.516], [-1.999, 12.15, -8.456], [-5.957, 11.918, -8.415], [3.997, 7.986, -7.108], [-3.936, 8.029, -7.111], [-0.138, 8.035, -7.091], [-3.936, 4.016, -7.084], [-0.032, 3.98, -7.056], [-3.967, 12.023, -7.01], [0.0, 1.974, -5.666], [-0.016, 6.009, -5.67], [-0.011, 10.019, -5.661], [-3.99, 6.023, -5.672], [-3.993, 10.004, -5.649], [-4.003, 14.027, -5.648], [-2.001, 14.008, -4.245], [-6.004, 10.006, -4.245], [2.001, 6.004, -4.245], [-2.001, 2.001, -4.245], [-2.001, 6.004, -4.245], [-2.001, 10.006, -4.245], [-6.004, 8.005, -2.83], [-6.004, 12.007, -2.83], [2.001, 8.005, -2.83], [-2.001, 4.002, -2.83], [-2.001, 8.005, -2.83], [-2.001, 12.007, -2.83], [-4.002, 4.002, -1.415], [-4.002, 8.005, -1.415], [-4.002, 12.007, -1.415], [0.0, 0.0, -1.415], [0.0, 4.002, -1.415], [0.0, 8.005, -1.415], [-4.002, 6.004, 0.0], [-4.002, 10.006, 0.0], [-4.002, 14.008, 0.0], [0.0, 2.001, 0.0], [0.0, 6.004, 0.0], [0.0, 10.006, 0.0], [-2.001, 2.001, 1.415], [-2.001, 6.004, 1.415], [-2.001, 10.006, 1.415], [-6.004, 6.004, 1.415], [-6.004, 10.006, 1.415], [2.001, 6.004, 1.415], [-2.001, 4.002, 2.83], [-2.001, 8.005, 2.83], [-2.001, 12.007, 2.83], [-6.004, 8.005, 2.83], [-6.004, 12.007, 2.83], [2.001, 8.005, 2.83], [0.0, 0.0, 4.245], [0.0, 4.002, 4.245], [0.0, 8.005, 4.245], [-4.002, 4.002, 4.245], [-4.002, 8.005, 4.245], [-4.002, 12.007, 4.245], [0.002, 2.003, 5.632], [-0.008, 5.996, 5.665], [-0.024, 10.01, 5.652], [-4.014, 6.0, 5.684], [-3.996, 10.003, 5.66], [-3.992, 13.995, 5.67], [-2.006, 2.022, 7.004], [-6.01, 9.937, 7.055], [2.004, 5.98, 7.054], [-2.007, 6.042, 7.109], [-2.008, 9.923, 7.114], [-6.014, 6.062, 7.14], [2.058, 8.031, 8.395], [1.905, 3.944, 8.484], [-2.048, 3.961, 8.496], [-5.872, 8.054, 8.538], [-2.073, 11.974, 8.536], [-2.023, 7.968, 8.557], [0.083, 7.964, 9.752], [0.118, 0.234, 9.779], [-0.059, 11.803, 9.884], [-4.128, 12.2, 9.834], [-0.094, 3.91, 9.954], [-4.299, 14.275, 11.008], [-0.056, 9.805, 11.258], [0.125, 5.983, 11.297], [-3.927, 5.719, 11.384], [-0.021, 2.021, 11.55], [-4.275, 11.053, 12.209], [-1.986, 6.295, 12.551], [-2.158, 2.274, 13.223], [1.258, 3.952, 13.303], [-1.31, 8.704, 13.412], [-3.661, 13.481, 13.421], [-4.394, 7.19, 13.457], [-3.24, 4.757, 14.008], [-0.105, 6.236, 14.003], [-5.691, 9.496, 14.052], [3.167, 7.86, 14.063], [-2.326, 11.142, 14.121], [-0.953, 3.968, 14.521], [-6.53, 7.265, 14.586], [-0.076, 10.472, 14.623], [2.29, 5.66, 14.625], [-3.331, 8.93, 14.633], [2.336, 9.531, 15.488], [-0.89, 7.897, 15.577], [1.506, 3.115, 15.556], [-3.236, 12.713, 15.643], [-4.06, 6.318, 15.62], [1.464, 7.178, 16.301], [-1.688, 5.576, 16.308], [-0.867, 12.007, 16.356], [-7.289, 8.795, 16.332], [-4.101, 10.393, 16.394], [-6.097, 6.397, 17.048], [-0.52, 3.166, 16.997], [-2.897, 7.981, 17.055], [-5.338, 12.777, 17.02], [0.332, 9.597, 17.013], [3.527, 7.11, 17.702], [-2.844, 3.912, 17.719], [-5.28, 8.737, 17.749], [0.328, 5.501, 17.717], [-2.052, 10.324, 17.73], [-1.305, 12.821, 18.693], [0.28, 1.596, 18.661], [-2.09, 6.407, 18.668], [-4.532, 11.208, 18.71], [1.098, 8.013, 18.664], [-3.708, 13.54, 19.37], [-2.055, 2.348, 19.385], [-4.482, 7.146, 19.359], [1.107, 3.925, 19.38], [-1.256, 8.76, 19.375], [3.12, 7.938, 20.088], [-3.251, 4.753, 20.079], [-5.715, 9.53, 20.114], [-0.065, 6.341, 20.08], [-2.481, 11.152, 20.097], [-6.526, 7.205, 20.779], [-0.901, 4.005, 20.825], [-3.319, 8.818, 20.755], [2.28, 5.594, 20.797], [-0.086, 10.418, 20.774], [-3.268, 12.72, 21.748], [2.356, 9.515, 21.764], [-4.062, 6.318, 21.71], [1.518, 3.107, 21.764], [-0.864, 7.908, 21.733], [-0.878, 12.003, 22.394], [-7.33, 8.778, 22.47], [-1.682, 5.587, 22.463], [-4.134, 10.368, 22.438], [1.493, 7.166, 22.448]]}}], "notes_on_the_results": {"notes": ["in cells 1, 2, 3 and 4 the two interfaces together are rich in the semiconductor's anions, as the search could choose among a face's endings and add atoms; a real contact with fewer to draw on could have another barrier", "the search could add or remove atoms at the chemical potentials given, as if from a reservoir, and the interface energy includes what that gained; had the two crystals been their only source, with pure elements left over, the same cells would give 1.48 J/m², or less if those elements reacted in turn"]}, "run_times": ["structure search with the learned potential PET-MAD, 5 runs (153 to 212 atoms): 811 to 1,443 s each on 16 vCPUs (AMD EPYC, Intel Xeon).", "r²SCAN relaxation in our DFT code, 4 runs (153 to 212 atoms): 213 to 417 s each on 16 vCPUs (AMD EPYC, Intel Xeon).", "r²SCAN single point in our DFT code (212 atoms): 597 s on 60 vCPUs (Intel Xeon).", "r²SCAN single point in our DFT code, 2 runs (192 atoms): 156 to 176 s each on 60 vCPUs (AMD EPYC, Intel Xeon).", "r²SCAN single point in our DFT code (153 atoms): 343 s on 16 vCPUs (AMD EPYC)."]}